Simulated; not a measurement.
{"formula": "Ca2Ni4AlSi3", "space_group": "P-4m2", "property": "plasma frequency and Fermi velocity", "method": {"name": "r²SCAN", "program": "The DFT code and BoltzTraP2 26.3.1", "known_error": "In our tests on 28 metals, its plasma frequencies missed the measured ones by 13% in the median and were mostly too high, most of all in the magnets Fe and FeSn, at 1.7 and 2.6 times the measured."}, "notes": ["BoltzTraP2 interpolated the bands from 355 irreducible k-points. The sums over the Fermi surface are at 300 K, without spin–orbit coupling. The plasma frequency is Drude's, unscreened. All electrons are taken to have one mean free path λ, which isn't calculated. Correlations that make electrons heavier are left out."], "values": {"plasma_frequency_eV": 4.61, "rms_fermi_velocity_1e5_m_per_s": 4.55, "resistivity_times_mean_free_path_1e-16_ohm_m2": 10.9, "lowest_plasma_frequency_eV": 3.78, "highest_plasma_frequency_eV": 4.97, "resistivity_times_mean_free_path_along_best_axis_1e-16_ohm_m2": 9.07, "resistivity_times_mean_free_path_along_worst_axis_1e-16_ohm_m2": 18.6}, "structure": {"cell": {"a": 3.976, "c": 9.658}, "sites": [["Ca", "2g", 0, 0.5, 0.2453], ["Ni", "1a", 0, 0, 0], ["Ni", "1b", 0.5, 0.5, 0], ["Ni", "2g", 0, 0.5, 0.6366], ["Al", "1c", 0.5, 0.5, 0.5], ["Si", "1d", 0, 0, 0.5], ["Si", "2g", 0, 0.5, 0.8786]], "relaxed_in": "r²SCAN", "starting_structure": "a calculated one from the Alexandria database"}, "ground_state": {"method": "r²SCAN", "program": "dft", "energy_above_hull_meV_per_atom": 36, "magnetic_order": "none"}, "notes_on_the_results": {"notes": ["The plasma frequency is 4.97 eV in the ab plane and 3.78 along c, with a root mean square of 4.61. On their own k-mesh, these sums have 0.60 states per eV and atom at the Fermi level.", "The resistivity times λ is 9.07 × 10⁻¹⁶ Ω m² in the ab plane and 18.6 along c, with a harmonic mean of 10.9."]}, "run_times": {"this_property": ["r²SCAN single point with band energies (10 atoms, 294 k-points, bands at 60 k-points): 32 s on 4 vCPUs (Intel Xeon).", "r²SCAN single point with band energies, 4 runs (10 atoms, 294 k-points): from 8 s (bands at 355 k-points) to 41 s (bands at 320 k-points) on 16 vCPUs, summing to 88 s.", "BoltzTraP2, band interpolation and Boltzmann transport, 3 runs (10 atoms, 8 bands): from 5 s (60 irreducible k-points) to 7 s (355 irreducible k-points) on 4 vCPUs (AMD EPYC), summing to 18 s.", "Together these used 27 vCPU-minutes."]}}